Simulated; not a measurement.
{"formula": "Ge5Te6", "space_group": "R-3m", "property": "band gap", "method": {"name": "HSE06, without phonons or spin–orbit coupling", "program": "dft", "known_error": "In our tests HSE06 closed several narrow gaps, of up to 0.3 eV, and an optical one of 0.75 eV. A zero can also be false where the real crystal has a lower symmetry."}, "notes": ["The calculation keeps the crystal's symmetry, so it could miss a gap that needs orbitals or charges to order, or atoms to pair."], "structure": {"cell": {"a": 4.071, "c": 62.093}, "sites": [["Ge", "3a", 0, 0, 0], ["Ge", "6c", 0, 0, 0.2754], ["Ge", "6c", 0, 0, 0.451], ["Te", "6c", 0, 0, 0.0833], ["Te", "6c", 0, 0, 0.1918], ["Te", "6c", 0, 0, 0.3609]], "relaxed_in": "r²SCAN+rVV10", "starting_structure": "a calculated one, made by putting other elements into a structure from the Materials Project or the Crystallography Open Database and relaxing it with the learned potential PET-OMat"}, "values": {"band_gap_eV": 0.0, "band_gap_with_spin_orbit_eV": null}, "ground_state": {"method": "r²SCAN+rVV10", "program": "dft", "energy_above_hull_meV_per_atom": 24, "band_gap_eV": 0.0, "band_gap_with_spin_orbit_eV": 0.0, "magnetic_order": "none"}, "notes_on_the_results": {"notes": ["HSE06 with spin–orbit coupling wasn't run, since so plain a metal would have no gap with it either."]}, "run_times": {"this_property": ["HSE06 single point with band energies (11 atoms, 49 k-points, bands at 8 k-points): 2.3 min on 16 vCPUs (AMD EPYC)."]}}